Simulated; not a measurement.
{"formula": "FeSO4·H2O", "space_group": "C2/c", "property": "band gap and magnetic moments under pressure", "method": {"name": "r²SCAN+U (U = 2.5 eV on Fe), from cells of slightly less and more volume with the shape and atoms relaxed, at 0 K", "program": "dft", "known_error": "In our tests of r²SCAN on nine mostly stiff crystals without moments, the gap's dE/d ln V was on average 1.0 eV from the measured one and its dE/dP 7 meV per GPa, though a soft crystal's error per GPa can be many times that, and those tests say nothing of a magnet's slopes."}, "notes": ["The remaining notes are on the crystal's structure and ground state.", "In our tests on oxides, the gap in r²SCAN with a U missed measured ones by 0.5 eV on average, and was about as often too wide as too narrow.", "r²SCAN+U can choose the wrong magnetic order, or give one to a crystal that really has none."], "caution": "Some of these results are doubtful; see the notes after them.", "structure": {"cell": {"a": 6.983, "b": 7.675, "c": 7.635, "beta": 116.04}, "sites": [["Fe", "4c", 0.25, 0.25, 0], ["H", "8f", 0.0859, 0.033, 0.7073], ["S", "4e", 0, 0.4097, 0.25], ["O", "4e", 0, 0.8923, 0.25], ["O", "8f", 0.0158, 0.3014, 0.0986], ["O", "8f", 0.1925, 0.4759, 0.8383]], "relaxed_in": "r²SCAN+U (U = 2.5 eV on Fe)", "starting_structure": "a measured one from the Crystallography Open Database"}, "values": {"gap_slope_with_pressure_meV_per_GPa": -13.4, "gap_slope_with_log_volume_eV": 0.63, "least_direct_gap_slope_with_log_volume_eV": 0.68, "log_moment_slope_with_log_volume": 0.01, "hydrostatic_bulk_modulus_GPa": 46.9}, "measured": ["The measured bulk modulus is about 45 GPa, by compression (quoted by Wildner et al., IUCrJ, 2022).", "A bulk modulus that is fitted to volumes under pressure depends on how fast the fit lets it rise with pressure, and can be off by several per cent. At room temperature it also tends to lie below its value at 0 K.", "Measured: bulk modulus 45 GPa (high-pressure diffraction).", "Measured: bulk modulus 45.2 GPa (high-pressure XRD)."], "ground_state": {"method": "r²SCAN+U", "program": "dft", "energy_above_hull_meV_per_atom": 0, "band_gap_eV": 3.67, "magnetic_order": "antiferromagnetic"}, "notes_on_the_results": {"notes": ["With 2% less and more volume (steps of 0.02 in ln V), and the shape and atoms relaxed, in the same magnetic order, the pressure changes by +0.98 and −0.89 GPa, which is a bulk modulus of 46.9 GPa. Each 1% of volume changes a by 0.05%, b by 0.46% and c by 0.34%, and the angles too.", "The r²SCAN+U gap changes by −13 meV when squeezed and by +12 meV when stretched, so dE/d ln V is 0.63 eV and dE/dP is −13.4 meV per GPa.", "The least direct gap changes by −14 meV when squeezed and by +13 meV when stretched, so its dE/d ln V is 0.68 eV and its dE/dP is −14.5 meV per GPa.", "The integral of the spin density's size, which is 0.44 μB per atom, changes by −0.03% when squeezed and by +0.03% when stretched, so d ln m/d ln V is 0.01.", "A slope of under 1 eV in the volume is within the method's error, so even its sign is unsure."]}, "run_times": {"this_property": ["r²SCAN+U relaxation in a fixed cell, 7 runs (36 atoms, 120 k-points, spin-polarised): from 40 s (2 steps) to 92 s (6 steps) on 16 vCPUs (AMD EPYC), summing to 7.7 min.", "r²SCAN+U single point with band energies, 3 runs (36 atoms, 120 k-points, spin-polarised): from 33 s to 37 s (both of those: bands at 40 k-points) on 16 vCPUs (AMD EPYC), summing to 1.8 min.", "Together these used 2.5 vCPU-hours."]}}